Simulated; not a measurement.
{"formula": "SrGaH5", "space_group": "Pnma", "property": "spin–orbit splittings at the band edges", "method": {"name": "r²SCAN with spin–orbit coupling", "program": "dft", "known_error": "In our tests on 11 semiconductors with no atom heavier than tellurium, r²SCAN's split-off energies were typically 5% under the measured ones (in Carrier and Wei, arXiv:cond-mat/0403409), while its gaps are usually too narrow, and its spin splittings have had only one test against measurement (Sakano et al., arXiv:1205.3005)."}, "notes": ["The bands, and so the gap, were made self-consistent with spin–orbit coupling, with no atom moved.", "The crystal has an inversion, which with time reversal keeps every level twofold, so no band's spins are split.", "Coordinates of k are in the reciprocal axes of the conventional cell.", "The remaining notes are on the crystal's structure and ground state.", "The gap in r²SCAN is typically 20 to 30% too narrow, by our tests."], "structure": {"cell": {"a": 8.53, "b": 4.708, "c": 8.775}, "sites": [["Sr", "4c", 0.0065, 0.25, 0.1839], ["Ga", "4c", 0.1647, 0.25, 0.5835], ["H", "4c", 0.023, 0.25, 0.9118], ["H", "4c", 0.2159, 0.25, 0.41], ["H", "4c", 0.479, 0.25, 0.9028], ["H", "8d", 0.2253, 0.5235, 0.6691]], "relaxed_in": "r²SCAN", "starting_structure": "a calculated one from the Materials Project"}, "values": {"r²SCAN_gap_without_the_coupling_eV": 3.92, "r²SCAN_gap_with_the_coupling_eV": 3.92, "valence_top_at": "near k = (0, 0.33, 0)", "conduction_bottom_at": "Γ", "valence_spin_splitting_meV": 0, "valence_spin_splitting_coefficient_α_eV_Å": 0, "conduction_spin_splitting_meV": 0, "conduction_spin_splitting_coefficient_α_eV_Å": 0}, "ground_state": {"method": "r²SCAN", "program": "dft", "energy_above_hull_meV_per_atom": 24, "magnetic_order": "none"}, "notes_on_the_results": {"notes": ["Without the coupling, neither edge is a threefold level that lies clear of the other bands, so no split-off energy is given."]}, "run_times": {"this_property": ["r²SCAN+SOC single point with band energies (28 atoms, 24 k-points, with a search for the band edges over many further k-points): 12 s on 16 vCPUs (AMD EPYC)."]}}